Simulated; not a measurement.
{"formula": "AlGeP", "space_group": "P3m1", "property": "self-trapping of a carrier as a small polaron", "of": {"carrier": "hole"}, "method": {"name": "r²SCAN supercell at one k-point, searched from several distortions in PBEsol, with the carrier's self-interaction avoided by taking its energy from an orbital of the distorted, neutral cell and its forces from a run with a twentieth of it", "program": "VASP 6.6.1, with our DFT code for the permittivities", "known_error": "In 34 cases in oxides and halides, of which only three were free holes, it agreed with measurement on whether a carrier traps itself."}, "notes": ["A starting distortion around a single atom was calculated for Ge, and for no other element.", "Only a few of the crystal's bonds and sites were distorted, so a trap elsewhere isn't ruled out."], "structure": {"cell": {"a": 3.92, "c": 9.641}, "sites": [["Al", "1a", 0, 0, 0], ["Al", "1b", "1/3", "2/3", 0.3268], ["Ge", "1a", 0, 0, 0.7411], ["Ge", "1c", "2/3", "1/3", 0.6521], ["P", "1b", "1/3", "2/3", 0.0816], ["P", "1c", "2/3", "1/3", 0.4067]], "relaxed_in": "r²SCAN", "starting_structure": "a calculated one from the Alexandria database"}, "values": {"trapping_energy_eV": 0.0}, "ground_state": {"method": "r²SCAN", "program": "our DFT code", "energy_above_hull_meV_per_atom": 63, "magnetic_order": "none"}, "notes_on_the_results": {"notes": ["The supercell has 54 atoms, and its images lie 11.8 Å apart. In that cell, at one mean-value k-point, away from Γ, VASP relaxed four starting distortions with PBEsol, in which none bound the hole, and then the likeliest of them with r²SCAN. In r²SCAN, at that k-point, the undistorted cell's highest filled orbital is 94% on Ge, counting only what lies within spheres about the atoms.", "No self-trapped hole was found. From the likeliest starting structure it spread too far to count as localised in both functionals, even when the forces that it exerts on the atoms were artificially increased. So the trapping energy is given as 0. A large polaron, wider than the cell, isn't ruled out.", "The remaining notes are on the crystal's structure and ground state.", "At its size, the gap in r²SCAN is typically 20 to 40% too narrow, by our tests, and can be under half the real one."]}, "run_times": {"this_property": ["Our DFT code, r²SCAN single point (6 atoms, 72 k-points): 6 s on 4 vCPUs (AMD EPYC).", "Our DFT code, r²SCAN DFPT Γ-point phonons, permittivity and Born charges with their ground state (6 atoms, 243 k-points, 1,125-point k-mesh for the density and further k-points of its own for the field's response): 39 s on 16 vCPUs (AMD EPYC)."]}}